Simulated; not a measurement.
{"formula": "Pb3Fe2F12", "space_group": "P-1", "property": "dielectric response", "method": {"name": "r²SCAN+U (U = 2.5 eV on Fe) finite displacements for the vibrations and the Born charges, by forces and Berry phases, and HSE06 perturbation theory for the electronic permittivity, at 0 K, in its magnetic order", "program": "dft", "known_error": "In our tests of this method on magnetic insulators in which HSE06 gave a value, most of them with a U, the electronic permittivity was typically 5% from the measured one (12 crystals, whose mean errors reached 10%), and the static one typically 7% (15, many measured at room temperature, whose mean errors reached 21%)."}, "notes": ["Perturbation theory here doesn't take r²SCAN with spin, so the electronic permittivity is HSE06's, on the same structure.", "The indices and the reflectance, at normal incidence, hold well below the gap and above the vibrations, and the polarisability is by Clausius and Mossotti's relation. A single permittivity is a mean over directions, and the single index and the reflectance follow from the mean electronic permittivity. The principal indices are listed lowest first, and the birefringence is their spread.", "Tensors have x along a and y in the plane of a and b, and a Born tensor is that of the atom at its site's listed position, with a row for each direction of the field. An element's sites are numbered in the structure's order.", "The listed frequencies are harmonic, at Γ and transverse, with each degenerate set given once. Stability away from Γ wasn't calculated.", "The values leave out spin–orbit coupling.", "The remaining notes are on the crystal's structure and ground state.", "In our tests on five chlorides and bromides, the gap in r²SCAN with a U was up to 1.5 eV too narrow. We have tested no fluoride, whose gap may be several eV too narrow.", "r²SCAN+U can choose the wrong magnetic order, or give one to a crystal that really has none."], "structure": {"cell": {"a": 7.387, "b": 7.597, "c": 9.84, "alpha": 110.18, "beta": 107.99, "gamma": 95.76}, "sites": [["Pb", "2i", 0.0897, 0.2381, 0.4715], ["Pb", "2i", 0.2695, 0.2181, 0.8831], ["Pb", "2i", 0.3112, 0.6796, 0.2997], ["Fe", "2i", 0.1672, 0.7331, 0.9319], ["Fe", "2i", 0.4953, 0.7935, 0.7085], ["F", "2i", 0.0157, 0.7076, 0.0518], ["F", "2i", 0.0126, 0.8901, 0.358], ["F", "2i", 0.0191, 0.5092, 0.7481], ["F", "2i", 0.0564, 0.8996, 0.8414], ["F", "2i", 0.3024, 0.9363, 0.6574], ["F", "2i", 0.3213, 0.5773, 0.5257], ["F", "2i", 0.3233, 0.3508, 0.2232], ["F", "2i", 0.3246, 0.5817, 0.028], ["F", "2i", 0.3436, 0.9618, 0.1192], ["F", "2i", 0.3574, 0.3264, 0.7055], ["F", "2i", 0.3784, 0.144, 0.42], ["F", "2i", 0.379, 0.7563, 0.8522]], "relaxed_in": "r²SCAN+U (U = 2.5 eV on Fe)", "starting_structure": "a calculated one from the Materials Project"}, "values": {"static_permittivity": 22.0, "electronic_permittivity": 2.97, "ionic_permittivity": 19.0, "refractive_index": 1.72, "principal_refractive_indices": [1.708, 1.727, 1.738], "birefringence": 0.031, "reflectance_below_the_gap": 0.071, "electronic_polarisability_Å3_per_formula_unit": 22.7, "static_permittivity_tensor": [[24.7, 4.2, 1.4], [4.2, 17.8, 0.6], [1.4, 0.6, 23.5]], "electronic_permittivity_tensor": [[2.96, 0.03, -0.01], [0.03, 2.94, -0.01], [-0.01, -0.01, 3.02]], "born_charges_e": [{"site": "Pb1", "mean": 3.19, "tensor": [[3.14, 0.36, 0.33], [0.35, 3.03, -0.09], [0.21, 0.13, 3.4]]}, {"site": "Pb2", "mean": 3.23, "tensor": [[3.21, 0.12, -0.25], [0.24, 3.12, 0.3], [-0.22, 0.17, 3.36]]}, {"site": "Pb3", "mean": 3.23, "tensor": [[3.54, -0.08, -0.11], [0.11, 2.99, -0.13], [0.06, -0.15, 3.16]]}, {"site": "Fe1", "mean": 3.69, "tensor": [[3.46, 0.37, 0.12], [0.03, 3.79, -0.14], [0.02, -0.31, 3.82]]}, {"site": "Fe2", "mean": 3.69, "tensor": [[3.63, -0.09, -0.11], [-0.25, 3.6, -0.05], [-0.14, 0.02, 3.85]]}, {"site": "F1", "mean": -1.4, "tensor": [[-2.14, -0.12, 0.44], [-0.06, -0.82, 0.28], [0.47, 0.26, -1.26]]}, {"site": "F2", "mean": -1.57, "tensor": [[-1.24, -0.14, -0.12], [-0.07, -1.8, 0], [-0.09, -0.07, -1.66]]}, {"site": "F3", "mean": -1.4, "tensor": [[-1.33, -0.42, -0.27], [-0.3, -1.34, -0.53], [-0.23, -0.47, -1.54]]}, {"site": "F4", "mean": -1.36, "tensor": [[-0.8, -0.03, -0.21], [-0.05, -1.87, 0.32], [-0.2, 0.39, -1.4]]}, {"site": "F5", "mean": -1.39, "tensor": [[-1.69, 0.44, -0.03], [0.51, -1.28, -0.23], [-0.1, -0.17, -1.21]]}, {"site": "F6", "mean": -1.39, "tensor": [[-0.94, -0.36, -0.08], [-0.38, -1.5, -0.17], [-0.17, -0.1, -1.73]]}, {"site": "F7", "mean": -1.38, "tensor": [[-1.16, 0.72, -0.04], [0.67, -1.95, 0.04], [0.02, -0.02, -1.04]]}, {"site": "F8", "mean": -1.5, "tensor": [[-1.17, 0.2, 0.02], [0.28, -1.77, 0.05], [0.06, -0.02, -1.58]]}, {"site": "F9", "mean": -1.37, "tensor": [[-0.89, -0.26, -0.35], [-0.22, -1.43, -0.64], [-0.33, -0.65, -1.78]]}, {"site": "F10", "mean": -1.52, "tensor": [[-1.92, -0.19, -0.12], [-0.31, -0.91, 0.54], [-0.23, 0.47, -1.72]]}, {"site": "F11", "mean": -1.43, "tensor": [[-1.96, -0.17, 0.36], [-0.19, -0.97, 0.1], [0.37, 0.13, -1.36]]}, {"site": "F12", "mean": -1.32, "tensor": [[-1.75, -0.35, 0.42], [-0.34, -0.9, 0.35], [0.5, 0.37, -1.3]]}], "infrared_active_frequencies_cm-1": [45, 53, 62, 64, 68, 79, 83, 88, 99, 103, 110, 112, 122, 132, 145, 159, 164, 166, 176, 184, 189, 196, 202, 209, 212, 220, 230, 237, 239, 247, 252, 263, 271, 280, 295, 305, 315, 325, 376, 393, 431, 455, 460, 468, 493, 500, 554, 563], "permittivity_that_each_adds": [0.21, 2.58, 0.59, 1.14, 1.6, 3.62, 1.63, 2.0, 0.18, 0.13, 0.44, 0.01, 0.08, 0.43, 0.12, 0.22, 0.22, 0.26, 0.13, 0.24, 0.24, 0.37, 0.08, 0.28, 0.08, 0.3, 0.05, 0.11, 0.06, 0.13, 0.06, 0.06, 0.25, 0.02, 0.04, 0.14, 0.06, 0.03, 0.08, 0.01, 0.02, 0.14, 0.21, 0.19, 0.02, 0.13, 0.02, 0.03], "other_optical_frequencies_cm-1": [36, 41, 47, 52, 56, 60, 63, 73, 79, 87, 94, 98, 102, 109, 119, 131, 138, 146, 154, 160, 169, 173, 190, 193, 198, 204, 216, 218, 237, 243, 246, 257, 261, 263, 271, 275, 283, 285, 296, 326, 337, 375, 401, 415, 449, 455, 475, 477, 494, 535, 583], "highest_polar_longitudinal_frequency_cm-1": 594}, "ground_state": {"method": "r²SCAN+U", "program": "dft", "energy_above_hull_meV_per_atom": 0, "magnetic_order": "ferrimagnetic"}, "notes_on_the_results": {"notes": ["Of the 19.0 that the ions add to the mean permittivity, 3.62 comes from the vibration at 79 cm⁻¹ (kinetic energy 45% F, 44% Pb and 11% Fe), 2.58 from that at 53 cm⁻¹ (79% Pb and 15% F) and 2.00 from that at 88 cm⁻¹ (47% F and 46% Pb). The lowest vibration that adds 0.1 or more is at 45 cm⁻¹ (87% Pb), and adds 0.21. The polar vibrations' mean frequency, weighted by what each adds and taken over inverse squares, is 79 cm⁻¹.", "The lowest optical vibration's kinetic energy is 90% Pb, and the highest one's 96% F.", "The structure's symmetry forbids piezoelectricity.", "For comparison, the crystal was relaxed again and calculated wholly in PBEsol, with a U of 3.5 eV on Fe. Its volume there is 0.3% larger. Its gap on the k-mesh is then 2.69 eV. That gives a mean electronic permittivity of 3.43 and a static one of 23.7, with the lowest vibration at 34 cm⁻¹. That relaxation, and any run in PBEsol with phonons or Berry phases, count in this record's times, but not in its values.", "The remaining notes are on the crystal's structure and ground state.", "Its opposed Fe moments are equal, as in an antiferromagnet, and it counts as ferrimagnetic only because no symmetry relates their sites."]}, "run_times": {"this_property": ["r²SCAN+U finite-difference Γ-point phonons with their ground state (34 atoms, 3×3×3 k-mesh, spin-polarised): 43 min on 16 vCPUs (Intel Xeon).", "r²SCAN+U single point with Berry-phase polarisation, 103 runs (34 atoms, 3×3×3 k-mesh, spin-polarised): 16 s to 3.1 min each on 16 vCPUs, summing to 85 min.", "HSE06 single point (34 atoms, 8 k-points, spin-polarised): 1.8 min on 16 vCPUs (Intel Xeon).", "HSE06 DFPT permittivity and Born charges with their ground state (34 atoms, 8 k-points, further k-points of its own for the field's response, spin-polarised): 11 min on 32 vCPUs (Intel Xeon).", "PBEsol+U single point (34 atoms, 3×3×3 k-mesh, spin-polarised): 19 s on 16 vCPUs (Intel Xeon).", "PBEsol+U relaxation, 2 runs (34 atoms, spin-polarised): 71 s (3×3×3 k-mesh, 9 steps) and 1.7 min (100 k-points, 2 steps) on 16 vCPUs (Intel Xeon).", "PBEsol+U single point with band energies, 2 runs (34 atoms, 100 k-points, spin-polarised): 40 s (bands at 97 k-points) and 79 s (bands at 45 k-points) on 16 vCPUs.", "PBEsol+U DFPT Γ-point phonons, permittivity and Born charges with their ground state (34 atoms, 45 k-points, further k-points of its own for the field's response, spin-polarised): 19 min on 16 vCPUs (AMD EPYC).", "Together these used 47 vCPU-hours."]}}